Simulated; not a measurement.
{"formula": "Ba2MnPuS5", "space_group": "Cmc2_1", "property": "altermagnetism and spin splitting", "method": {"name": "r²SCAN+rVV10", "program": "dft", "known_error": "Its classing of a given order agreed with a second analysis for all 137 antiferromagnets in our tests, so it is as sure as the calculated order and structure."}, "notes": ["These values belong to the calculated collinear order, which may well not be the real one, and another order would have others.", "The values leave out spin–orbit coupling.", "The remaining notes are on the crystal's structure and ground state.", "A partly filled 5f shell has several states in r²SCAN, and a calculation can end in one that is up to 0.1 eV per atom above the lowest, with another gap and another ranking of the magnetic orders.", "The moments on plutonium are the spins alone, without the orbital moment, which opposes the spin and is usually as large or larger. The real moments on plutonium, and their order, may be quite different, or they may vanish. With five 5f electrons plutonium's real moment is about 1 μB at most, and with six it is zero, so a larger spin here doesn't mean a larger real moment.", "r²SCAN puts the filled 5f levels of plutonium too high and the empty ones too low, so the real gap may be much wider than r²SCAN's.", "r²SCAN+rVV10 can choose the wrong magnetic order, or give one to a crystal that really has none."], "caution": "The crystal's structure or ground state is in some doubt; see the notes after the results.", "values": {"is_altermagnet": false, "largest_spin_moment_within_a_sphere_μB": 4.04, "best_other_order_less_best_altermagnet_meV_per_magnetic_atom": -1.8}, "structure": {"cell": {"a": 4.17, "b": 17.677, "c": 12.716}, "sites": [["Ba", "4a", 0, 0.1102, 0], ["Ba", "4a", 0, 0.1258, 0.3674], ["Mn", "4a", 0, 0.4456, 0.2468], ["Pu", "4a", 0, 0.2034, 0.6673], ["S", "4a", 0, 0.0503, 0.6534], ["S", "4a", 0, 0.291, 0.0292], ["S", "4a", 0, 0.3121, 0.3082], ["S", "4a", 0, 0.3509, 0.6811], ["S", "4a", 0, 0.4975, 0.9107]], "relaxed_in": "r²SCAN+rVV10", "starting_structure": "a calculated one from the Alexandria database"}, "ground_state": {"method": "r²SCAN+rVV10", "program": "dft", "energy_above_hull_meV_per_atom": 12, "magnetic_order": "antiferromagnetic"}, "notes_on_the_results": {"notes": ["In the calculated order, spins are opposed in half of the Mn–Pu pairs at 3.51 Å and in all of the Mn–Mn pairs at 4.17 Å. The real crystal's pattern can be another.", "It isn't an altermagnet, since a translation takes one spin's atoms to the other's, which makes the two spins' bands the same at every k-point. Of the orders that were searched, the best altermagnet lies 1.8 meV per Mn or Pu atom higher. That compares the best order of each sort on the structure and k-points of the search's rougher runs, and so leaves out what each gains by relaxing.", "The remaining notes are on the crystal's structure and ground state.", "In its magnetic order, a distortion strains the crystal by up to 0.4% and shifts atoms by up to 0.03 Å, which is averaged out in the structure that is given.", "The ground state's band edges weren't searched for again with spin–orbit coupling, so its gap with that may be too wide."]}}